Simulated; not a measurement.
{"formula": "TlSn2VF8", "space_group": "P-1", "property": "orbital make-up of the electronic states", "method": {"name": "r²SCAN+U (U = 1 eV on V), with Löwdin's projections of the states", "program": "our DFT code", "known_error": "In our tests on eleven compounds of Cr to Ni, VASP's U, which acts on other orbitals than our DFT code's, gave the d states 1 to 9 points more of the valence edge, in one made the lowest empty state another band's, and moved the d states' centre up by up to 0.4 eV and the anion's p down by up to 0.6 in the five where those were compared, while another choice of orbitals often changes a share by 10 to 60% of itself."}, "notes": ["Our DFT code projects the states on free atoms' orbitals, made orthogonal by Löwdin's method, and our own script averages over energy, so counts and shares are approximate.", "A shell's centre is the mean energy of the middle 80% of its filled states, over all its element's atoms, and its marks are the means around their 10% and 90% points. Its count includes its share of the bonds, so a formally empty shell has one too.", "What a shell has below the lowest energy that is counted, as in the 2s bands of N, O and F, is left out, so its count can be short.", "Energies are from the valence-band top, and states are counted down to −12 eV, or −17 for Tl 6s and Sn 5s. A shell may have gaps between its marks, so its centre is a mean and needn't be a level. Weight in a distant band can pull a mark far out, and the centre too.", "The U lowers the filled states of the shell that it acts on and raises the empty ones, so these figures depend on its size.", "The shares of the highest filled and the lowest empty state are means over any states that are degenerate with them. Those within 0.3 eV can differ, since a flatter band nearby can outweigh that state.", "The rest of the states lies in shells that aren't named, such as most elements' outer s, or in no orbital, as between the atoms. Most metals' empty p shells aren't projected on, so their neighbours' counts and shares take in part of that weight.", "These states are calculated without spin–orbit coupling, which would split Sn 5p and Tl 6p.", "The remaining notes are on the crystal's structure and ground state.", "In our tests on five chlorides and bromides, the gap in r²SCAN with a U was up to 1.5 eV too narrow. We have tested no fluoride, whose gap may be several eV too narrow.", "r²SCAN+U can choose the wrong magnetic order, or give one to a crystal that really has none."], "caution": "The crystal's structure or ground state is in some doubt; see the notes after the results.", "values": {"filled_shells": {"Tl 6s": {"electrons_per_atom": 1.9, "centre_eV": -3.65, "lower_mark_eV": -6.0, "upper_mark_eV": -1.4}, "Tl 6p": {"electrons_per_atom": 0.6, "centre_eV": -3.47, "lower_mark_eV": -6.2, "upper_mark_eV": -1.1}, "Sn 5s": {"electrons_per_atom": 1.6, "centre_eV": -3.71, "lower_mark_eV": -7.8, "upper_mark_eV": -0.7}, "Sn 5p": {"electrons_per_atom": 0.9, "centre_eV": -4.28, "lower_mark_eV": -6.3, "upper_mark_eV": -0.9}, "V 3d": {"electrons_per_atom": 2.9, "centre_eV": -2.24, "lower_mark_eV": -6.1, "upper_mark_eV": -0.1}, "F 2p": {"electrons_per_atom": 5.6, "centre_eV": -4.59, "lower_mark_eV": -6.4, "upper_mark_eV": -3.2}}, "shares_within_0.3_eV_of_the_valence_band_top_percent": {"V 3d": 76, "F 2p": 19, "Sn 5s": 2, "Sn 5p": 1, "the rest": 1}, "shares_within_0.3_eV_of_the_conduction_band_bottom_percent": {"V 3d": 86, "F 2p": 10, "Sn 5p": 1, "Tl 6p": 1, "the rest": 1}, "shares_of_the_highest_filled_state_percent": {"V 3d": 61, "F 2p": 23, "Sn 5s": 9, "Sn 5p": 4, "Tl 6s": 1, "the rest": 1}, "shares_of_the_lowest_empty_state_percent": {"V 3d": 86, "F 2p": 8, "Tl 6p": 3, "Sn 5p": 3, "the rest": 1}, "other_spins_edge_below_the_valence_band_top_eV": 0.47, "other_spins_edge_above_the_conduction_band_bottom_eV": 0.73, "top_and_bottom_have_opposite_spins": false}, "structure": {"cell": {"a": 4.818, "b": 5.044, "c": 8.198, "alpha": 81.06, "beta": 87.14, "gamma": 91.22}, "sites": [["Tl", "1a", 0, 0, 0], ["Sn", "2i", 0.4707, 0.4514, 0.7393], ["V", "1b", 0, 0, 0.5], ["F", "2i", 0.1925, 0.8407, 0.3309], ["F", "2i", 0.2425, 0.8449, 0.6668], ["F", "2i", 0.2702, 0.3226, 0.453], ["F", "2i", 0.2478, 0.4242, 0.1083]], "relaxed_in": "r²SCAN+U (U = 1 eV on V)", "starting_structure": "a calculated one from the Alexandria database"}, "ground_state": {"method": "r²SCAN+U", "program": "our DFT code", "energy_above_hull_meV_per_atom": 46, "magnetic_order": "ferromagnetic", "kind_of_order_is_decided_in_this_method": false}, "notes_on_the_results": {"notes": ["The remaining notes are on the crystal's structure and ground state.", "Started from a learned potential's guess instead, DFT relaxes the crystal into another form, with space group P-1 and 16.89 Å³ per atom, which is 23 meV per atom lower, and which the energy above the hull doesn't count.", "The magnetic order is undecided, since the lowest states are too close to rank with confidence.", "The gap depends on the order: in r²SCAN+U and on the same k-points, another state, with opposed spins and no net moment, has a gap that is 0.10 eV wider.", "The electrons with a U may settle in several states, and this is the lowest that a search found in this cell."]}, "run_times": {"this_property": ["Our DFT code, r²SCAN+U single point with density of states (12 atoms, 75 k-points, 924-point k-mesh for the density of states, spin-polarised): 1.9 min on 16 vCPUs (Intel Xeon)."]}}